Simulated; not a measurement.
{"material": "amorphous Si₁O₀.₈N₀.₈ on InGaP₂", "family": "amorphous insulators on silicon, germanium and other cubic channels", "design": {"channel": "InGaP2", "host": "Si", "guest": null, "share": 0.1, "nitrogen": 0.5}, "what": "one periodic stack of amorphous Si₁O₀.₈N₀.₈ and InGaP₂(001), with two interfaces", "formula": "Ga24In24N54O55P40Si62", "method": "A stack is periodic, with two abrupt interfaces on InGaP₂(001), and has no native oxide, interlayer, hydrogen or fixed charge. Both of the channel's faces end in Ga and In. The insulator has just enough extra anions to take the electrons of the faces' cut bonds. The channel is an unstrained, ordered cell of eight atoms, and not a random alloy. The insulator was melted and quenched between the faces by the learned potential PET-MAD, with every mass set to 25 u, under restraints that keep the channel whole, its back bonds free of anions, the anions apart and the film unpolarised. Then r²SCAN relaxed it for up to about eight steps at one k-point, with the channel's inner planes held, and lined up the two sides by the potentials at their atoms. The insulator's edges are medians over 5 cells of the glass alone, which PET-MAD quenched and r²SCAN relaxed. They are from PBE0 with 1/ε∞ of exact exchange, in one snapshot of PET-MAD's zero-point and 300 K vibrations. The channel's edges are HSE06's at r²SCAN's lattice, with the valence edge raised as spin–orbit coupling raises r²SCAN's. The code is our DFT code, but for the channel's lattice and spin–orbit shift and the glass's ε∞, which are VASP's.", "check_against_measurements": {"summary": "This method failed its check, against internal photoemission from one group on 12 channels and photoemission from seven groups on silicon. Between channels, a change in the insulator's conduction edge over the channel's valence edge was 0.68 eV off (root mean square), where 0.5 was allowed and predicting no change gives 0.70. A change of insulator was 0.69 eV off for electrons, against 0.64, and 0.87 for holes, against 0.92. Without silica, both were about twice as far off as predicting no change. Against internal photoemission, the conduction edges of insulators other than silica lay 0.5 eV too low on silicon, on average, and 0.5 eV too high on germanium. Barriers for holes were 0.7 eV too high on average, and Al₂O₃'s and HfO₂'s on silicon 0.9 to 2.3 eV too high. Nine of the alloy channels weren't compared, SiGe among them. The channel's gap, which the barrier for electrons subtracts, is unchecked, as are the density, the permittivity and the bonds.", "properties": {}}, "caveats": ["The potential feels no long-range field, and it sets where the ions near the interface end up, and so the interface's dipole. Melting eight pairs again in r²SCAN moved their mean barriers by up to 0.7 eV, and the standard errors leave that out.", "A stack has a gap if r²SCAN gives it over 0.3 eV at its one k-point. The others are averaged in, and the mean is unsound if they are the majority.", "By our own rule, a cell is partly crystallised if its cations' strongest Bragg peak is over half a perfect crystal's. Glassy ones have 0.15 to 0.4 of it, and some lie between.", "The hybrid's gaps of these glasses can miss those of real films by about 2 eV either way. Silica's is 9.9 eV against a measured 8.9 (Afanas'ev and Stesmans, 2000)."], "this_stack": {"electron_barrier_ev": 3.205, "hole_barrier_ev": 1.481, "r2scan_gap_at_one_k_point_ev": 0.01}, "mean_of_all_stacks": {"electron_barrier_ev": 2.979, "hole_barrier_ev": 1.707, "percent_with_a_gap": 60.0}, "partly_crystallised": false, "strongest_bragg_peak_of_the_cations": 0.149, "mean_atom_of_the_channel_faces": {"bonds_to_insulator_anions": 1.688, "bonds_to_insulator_cations": 0.062, "bonds_along_the_face": 0.125, "share_with_under_four_bonds": 0.188}, "largest_force_left_ev_angstrom": 0.083, "quench_ps": 13.8, "structure_from_learned_potential": {"lattice_angstrom": [[11.355, 0.0, 0.0], [0.0, 11.355, 0.0], [0.0, 0.0, 33.664]], "sites_fractional": [["Ga", 0.0494, 0.0194, 0.409], ["In", 0.2136, 0.1859, 0.4231], ["Ga", 0.0308, 0.5085, 0.4222], ["In", 0.2354, 0.7147, 0.4301], ["Ga", 0.4971, 0.9952, 0.4212], ["In", 0.7703, 0.2176, 0.4316], ["Ga", 0.5456, 0.5242, 0.4171], ["In", 0.7679, 0.7405, 0.4114], ["P", 0.1272, 0.3637, 0.3818], ["P", 0.394, 0.1286, 0.3815], ["P", 0.1436, 0.8605, 0.3771], ["P", 0.3984, 0.6332, 0.3828], ["P", 0.6272, 0.3573, 0.3802], ["P", 0.9002, 0.1342, 0.3772], ["P", 0.6194, 0.8781, 0.3809], ["P", 0.9171, 0.6285, 0.3745], ["Ga", 0.0074, 0.2616, 0.3363], ["In", 0.2616, 0.0041, 0.3368], ["Ga", 0.014, 0.7596, 0.3348], ["In", 0.2577, 0.5021, 0.3407], ["Ga", 0.5075, 0.2556, 0.3369], ["In", 0.7555, 0.009, 0.3382], ["Ga", 0.5003, 0.7534, 0.3374], ["In", 0.7564, 0.4988, 0.3406], ["P", 0.1144, 0.125, 0.2951], ["P", 0.3856, 0.375, 0.2951], ["P", 0.1144, 0.625, 0.2951], ["P", 0.3856, 0.875, 0.2951], ["P", 0.6144, 0.125, 0.2951], ["P", 0.8856, 0.375, 0.2951], ["P", 0.6144, 0.625, 0.2951], ["P", 0.8856, 0.875, 0.2951], ["Ga", 0.0, 0.0, 0.253], ["In", 0.25, 0.25, 0.253], ["Ga", 0.0, 0.5, 0.253], ["In", 0.25, 0.75, 0.253], ["Ga", 0.5, 0.0, 0.253], ["In", 0.75, 0.25, 0.253], ["Ga", 0.5, 0.5, 0.253], ["In", 0.75, 0.75, 0.253], ["P", 0.1144, 0.375, 0.2108], ["P", 0.3856, 0.125, 0.2108], ["P", 0.1144, 0.875, 0.2108], ["P", 0.3856, 0.625, 0.2108], ["P", 0.6144, 0.375, 0.2108], ["P", 0.8856, 0.125, 0.2108], ["P", 0.6144, 0.875, 0.2108], ["P", 0.8856, 0.625, 0.2108], ["Ga", 0.0, 0.25, 0.1686], ["In", 0.25, 0.0, 0.1686], ["Ga", 0.0, 0.75, 0.1686], ["In", 0.25, 0.5, 0.1686], ["Ga", 0.5, 0.25, 0.1686], ["In", 0.75, 0.0, 0.1686], ["Ga", 0.5, 0.75, 0.1686], ["In", 0.75, 0.5, 0.1686], ["P", 0.1144, 0.125, 0.1265], ["P", 0.3856, 0.375, 0.1265], ["P", 0.1144, 0.625, 0.1265], ["P", 0.3856, 0.875, 0.1265], ["P", 0.6144, 0.125, 0.1265], ["P", 0.8856, 0.375, 0.1265], ["P", 0.6144, 0.625, 0.1265], ["P", 0.8856, 0.875, 0.1265], ["Ga", 0.9917, 0.0009, 0.0807], ["In", 0.2496, 0.2457, 0.0844], ["Ga", 0.9977, 0.5037, 0.0836], ["In", 0.2485, 0.7513, 0.0853], ["Ga", 0.5027, 0.0009, 0.0863], ["In", 0.7538, 0.2427, 0.0821], ["Ga", 0.5022, 0.4984, 0.0883], ["In", 0.7526, 0.7501, 0.0816], ["P", 0.0882, 0.3547, 0.0444], ["P", 0.4083, 0.1355, 0.0423], ["P", 0.1246, 0.8741, 0.0362], ["P", 0.3819, 0.6142, 0.0483], ["P", 0.6227, 0.3893, 0.0464], ["P", 0.8698, 0.11, 0.0305], ["P", 0.5931, 0.8688, 0.0425], ["P", 0.9086, 0.6423, 0.0384], ["Ga", 0.9491, 0.2819, 0.9933], ["In", 0.2702, 0.0097, 0.0062], ["Ga", 0.0707, 0.7314, 0.9874], ["In", 0.2567, 0.4642, 0.0164], ["Ga", 0.4982, 0.2947, 0.0026], ["In", 0.7203, 0.9687, 0.9924], ["Ga", 0.4942, 0.7148, 0.0024], ["In", 0.7521, 0.5249, 0.005], ["N", 0.5392, 0.6495, 0.9111], ["Si", 0.7357, 0.2575, 0.8568], ["Si", 0.0987, 0.2289, 0.686], ["O", 0.3691, 0.4765, 0.6817], ["N", 0.694, 0.5851, 0.4323], ["Si", 0.2041, 0.5242, 0.7821], ["Si", 0.1706, 0.5076, 0.5002], ["Si", 0.4299, 0.1447, 0.4937], ["Si", 0.1602, 0.7463, 0.8822], ["Si", 0.7571, 0.0268, 0.6396], ["Si", 0.5794, 0.5986, 0.8201], ["Si", 0.5818, 0.3541, 0.4819], ["N", 0.7559, 0.8913, 0.8522], ["Si", 0.0463, 0.7256, 0.7452], ["Si", 0.088, 0.9941, 0.8809], ["O", 0.5827, 0.2204, 0.7183], ["O", 0.9271, 0.9741, 0.5144], ["N", 0.1564, 0.5624, 0.4532], ["O", 0.5014, 0.7094, 0.6169], ["Si", 0.0326, 0.7845, 0.6587], ["N", 0.0188, 0.2706, 0.8681], ["Si", 0.8351, 0.5419, 0.6118], ["Si", 0.4999, 0.5211, 0.6889], ["O", 0.718, 0.6047, 0.7109], ["O", 0.1021, 0.1246, 0.5225], ["Si", 0.6558, 0.5155, 0.5496], ["O", 0.1687, 0.1504, 0.7203], ["Si", 0.5164, 0.7701, 0.6615], ["N", 0.7421, 0.3059, 0.6618], ["Si", 0.0202, 0.0412, 0.6314], ["Si", 0.6925, 0.4968, 0.7422], ["N", 0.5524, 0.4487, 0.7311], ["N", 0.1174, 0.1503, 0.6417], ["N", 0.1189, 0.3694, 0.5068], ["O", 0.4883, 0.662, 0.6923], ["N", 0.5879, 0.2094, 0.8638], ["O", 0.5323, 0.2243, 0.4714], ["Si", 0.6997, 0.1885, 0.6947], ["N", 0.528, 0.6034, 0.5476], ["O", 0.2194, 0.0765, 0.9548], ["O", 0.2197, 0.4645, 0.7398], ["N", 0.6834, 0.5584, 0.7877], ["O", 0.5587, 0.2837, 0.6038], ["O", 0.6908, 0.5963, 0.8569], ["N", 0.6419, 0.0759, 0.6657], ["N", 0.3004, 0.5444, 0.9265], ["N", 0.2, 0.5206, 0.6021], ["Si", 0.5918, 0.5252, 0.8883], ["Si", 0.039, 0.5795, 0.8212], ["O", 0.0143, 0.0184, 0.5837], ["Si", 0.3543, 0.7146, 0.8242], ["N", 0.364, 0.1292, 0.6688], ["Si", 0.5042, 0.3076, 0.7445], ["Si", 0.5243, 0.1543, 0.8195], ["Si", 0.4674, 0.7305, 0.5712], ["Si", 0.8487, 0.6396, 0.6952], ["O", 0.1334, 0.5751, 0.9855], ["O", 0.9104, 0.4875, 0.4564], ["N", 0.5251, 0.8602, 0.5551], ["O", 0.4596, 0.3722, 0.9056], ["Si", 0.7664, 0.7839, 0.6362], ["N", 0.1187, 0.7207, 0.9307], ["Si", 0.2674, 0.5819, 0.5646], ["N", 0.7981, 0.241, 0.9044], ["Si", 0.1748, 0.2396, 0.5087], ["N", 0.2961, 0.832, 0.7989], ["O", 0.5743, 0.4749, 0.6505], ["Si", 0.2686, 0.1529, 0.9187], ["N", 0.1076, 0.4481, 0.8141], ["Si", 0.7369, 0.3286, 0.9385], ["O", 0.5112, 0.4997, 0.8481], ["O", 0.8116, 0.802, 0.4724], ["Si", 0.9136, 0.1644, 0.8833], ["N", 0.1076, 0.8659, 0.8563], ["Si", 0.7176, 0.7272, 0.502], ["O", 0.5679, 0.4007, 0.5304], ["Si", 0.2136, 0.7682, 0.5275], ["N", 0.3629, 0.2813, 0.7323], ["Si", 0.2885, 0.387, 0.7061], ["Si", 0.8646, 0.9462, 0.4723], ["N", 0.9605, 0.03, 0.8992], ["N", 0.451, 0.8965, 0.6648], ["O", 0.7726, 0.6699, 0.6076], ["N", 0.7247, 0.3563, 0.4704], ["O", 0.6673, 0.9879, 0.5261], ["N", 0.821, 0.1365, 0.841], ["O", 0.0228, 0.2513, 0.9462], ["Si", 0.4602, 0.1896, 0.5877], ["N", 0.8108, 0.4038, 0.7351], ["O", 0.2005, 0.2473, 0.8173], ["O", 0.7727, 0.0434, 0.4561], ["O", 0.4594, 0.1654, 0.5402], ["O", 0.5952, 0.7915, 0.4843], ["Si", 0.4804, 0.0341, 0.6558], ["N", 0.2934, 0.1949, 0.4826], ["N", 0.8829, 0.7648, 0.6675], ["N", 0.3148, 0.7299, 0.8755], ["Si", 0.3884, 0.6737, 0.9183], ["O", 0.6047, 0.2511, 0.9485], ["O", 0.491, 0.0652, 0.6074], ["Si", 0.893, 0.2758, 0.7452], ["N", 0.3926, 0.0841, 0.8224], ["Si", 0.0847, 0.3267, 0.9113], ["Si", 0.7782, 0.5131, 0.825], ["Si", 0.8562, 0.385, 0.6846], ["Si", 0.3175, 0.136, 0.7186], ["N", 0.8739, 0.5187, 0.6615], ["N", 0.2067, 0.0833, 0.8784], ["N", 0.7381, 0.576, 0.5102], ["Si", 0.4567, 0.513, 0.5131], ["N", 0.6757, 0.8869, 0.9378], ["N", 0.3727, 0.3683, 0.9797], ["N", 0.2347, 0.3011, 0.9145], ["N", 0.7242, 0.4543, 0.5908], ["Si", 0.0687, 0.3055, 0.8202], ["O", 0.4139, 0.1468, 0.9171], ["Si", 0.3357, 0.9804, 0.7851], ["N", 0.8167, 0.3707, 0.977], ["Si", 0.3402, 0.3989, 0.9319], ["Si", 0.0483, 0.9989, 0.5388], ["O", 0.6771, 0.4441, 0.9154], ["N", 0.7726, 0.3744, 0.8327], ["Si", 0.6539, 0.7244, 0.9392], ["O", 0.3176, 0.5846, 0.8046], ["Si", 0.2616, 0.2075, 0.6408], ["N", 0.7402, 0.9103, 0.608], ["Si", 0.2472, 0.1194, 0.8304], ["O", 0.0589, 0.7112, 0.618], ["O", 0.9756, 0.2627, 0.7846], ["O", 0.0987, 0.7424, 0.7001], ["N", 0.4917, 0.4664, 0.4668], ["O", 0.0713, 0.4691, 0.9181], ["O", 0.7791, 0.7176, 0.9118], ["N", 0.321, 0.7252, 0.562], ["O", 0.967, 0.9201, 0.4406], ["O", 0.6229, 0.051, 0.8071], ["O", 0.1391, 0.8886, 0.5355], ["Si", 0.6467, 0.3733, 0.6274], ["O", 0.7473, 0.7832, 0.5447], ["O", 0.5305, 0.2682, 0.7904], ["Si", 0.5182, 0.2389, 0.9073], ["O", 0.2739, 0.7814, 0.4846], ["N", 0.6446, 0.6651, 0.9841], ["N", 0.3819, 0.025, 0.7421], ["O", 0.9207, 0.6605, 0.7361], ["O", 0.0682, 0.9179, 0.6508], ["N", 0.1875, 0.0227, 0.7985], ["O", 0.9515, 0.5314, 0.5846], ["O", 0.8995, 0.5849, 0.8237], ["O", 0.6597, 0.7823, 0.6667], ["O", 0.096, 0.6376, 0.8602], ["O", 0.0494, 0.8487, 0.7715], ["N", 0.9729, 0.2972, 0.7011], ["N", 0.1308, 0.6323, 0.5368], ["Si", 0.1494, 0.8819, 0.8051], ["Si", 0.5503, 0.9136, 0.5074], ["Si", 0.7733, 0.4997, 0.4654], ["N", 0.8862, 0.0747, 0.6489], ["Si", 0.079, 0.5948, 0.59], ["Si", 0.7365, 0.021, 0.8336], ["O", 0.3931, 0.7546, 0.959], ["N", 0.2081, 0.323, 0.6703], ["O", 0.4986, 0.7138, 0.8169], ["N", 0.3147, 0.5065, 0.5227], ["Si", 0.1533, 0.5733, 0.9368], ["N", 0.4692, 0.0025, 0.4766], ["Si", 0.767, 0.8568, 0.8985], ["N", 0.1071, 0.6385, 0.7799], ["O", 0.3257, 0.2334, 0.5979], ["O", 0.8004, 0.1702, 0.7309], ["Si", 0.674, 0.8936, 0.5635]]}, "structure_after_r2scan": {"lattice_angstrom": [[11.355, 0.0, 0.0], [0.0, 11.355, 0.0], [0.0, 0.0, 33.664]], "sites_fractional": [["Ga", 0.0372, 0.0185, 0.408], ["In", 0.2116, 0.1974, 0.4217], ["Ga", 0.0154, 0.5138, 0.4241], ["In", 0.2263, 0.7144, 0.4317], ["Ga", 0.4922, 0.999, 0.4226], ["In", 0.754, 0.2223, 0.4333], ["Ga", 0.5331, 0.5258, 0.4186], ["In", 0.7561, 0.7396, 0.4124], ["P", 0.1144, 0.3683, 0.3825], ["P", 0.3895, 0.1299, 0.3812], ["P", 0.1377, 0.8607, 0.3781], ["P", 0.3901, 0.6354, 0.3833], ["P", 0.6194, 0.3572, 0.3813], ["P", 0.8916, 0.1408, 0.3789], ["P", 0.6124, 0.8792, 0.3813], ["P", 0.909, 0.6305, 0.3753], ["Ga", 0.0044, 0.2586, 0.3361], ["In", 0.2586, 0.0015, 0.3373], ["Ga", 0.0104, 0.7574, 0.3349], ["In", 0.2544, 0.5003, 0.3413], ["Ga", 0.5051, 0.2539, 0.3367], ["In", 0.7535, 0.0069, 0.3392], ["Ga", 0.4975, 0.7521, 0.3376], ["In", 0.7525, 0.4961, 0.3412], ["P", 0.1144, 0.125, 0.2951], ["P", 0.3856, 0.375, 0.2951], ["P", 0.1144, 0.625, 0.2951], ["P", 0.3856, 0.875, 0.2951], ["P", 0.6144, 0.125, 0.2951], ["P", 0.8856, 0.375, 0.2951], ["P", 0.6144, 0.625, 0.2951], ["P", 0.8856, 0.875, 0.2951], ["Ga", 0.0, 0.0, 0.253], ["In", 0.25, 0.25, 0.253], ["Ga", 0.0, 0.5, 0.253], ["In", 0.25, 0.75, 0.253], ["Ga", 0.5, 0.0, 0.253], ["In", 0.75, 0.25, 0.253], ["Ga", 0.5, 0.5, 0.253], ["In", 0.75, 0.75, 0.253], ["P", 0.1144, 0.375, 0.2108], ["P", 0.3856, 0.125, 0.2108], ["P", 0.1144, 0.875, 0.2108], ["P", 0.3856, 0.625, 0.2108], ["P", 0.6144, 0.375, 0.2108], ["P", 0.8856, 0.125, 0.2108], ["P", 0.6144, 0.875, 0.2108], ["P", 0.8856, 0.625, 0.2108], ["Ga", 0.0, 0.25, 0.1686], ["In", 0.25, 0.0, 0.1686], ["Ga", 0.0, 0.75, 0.1686], ["In", 0.25, 0.5, 0.1686], ["Ga", 0.5, 0.25, 0.1686], ["In", 0.75, 0.0, 0.1686], ["Ga", 0.5, 0.75, 0.1686], ["In", 0.75, 0.5, 0.1686], ["P", 0.1144, 0.125, 0.1265], ["P", 0.3856, 0.375, 0.1265], ["P", 0.1144, 0.625, 0.1265], ["P", 0.3856, 0.875, 0.1265], ["P", 0.6144, 0.125, 0.1265], ["P", 0.8856, 0.375, 0.1265], ["P", 0.6144, 0.625, 0.1265], ["P", 0.8856, 0.875, 0.1265], ["Ga", 0.9902, 0.0033, 0.081], ["In", 0.2454, 0.2484, 0.0837], ["Ga", 0.9953, 0.5049, 0.0833], ["In", 0.2442, 0.7559, 0.0856], ["Ga", 0.4985, 0.0049, 0.086], ["In", 0.7486, 0.2474, 0.0819], ["Ga", 0.4983, 0.5013, 0.0883], ["In", 0.7479, 0.7545, 0.0815], ["P", 0.0797, 0.3542, 0.0437], ["P", 0.4029, 0.1376, 0.041], ["P", 0.1183, 0.8779, 0.037], ["P", 0.3764, 0.6172, 0.0488], ["P", 0.6146, 0.3928, 0.0455], ["P", 0.8632, 0.1133, 0.0313], ["P", 0.5873, 0.8718, 0.0429], ["P", 0.9005, 0.6447, 0.0382], ["Ga", 0.9309, 0.2846, 0.9929], ["In", 0.2637, 0.0105, 0.005], ["Ga", 0.0547, 0.7345, 0.99], ["In", 0.2467, 0.4702, 0.0171], ["Ga", 0.4875, 0.2997, 0.0012], ["In", 0.7108, 0.9751, 0.9921], ["Ga", 0.4842, 0.7216, 0.0023], ["In", 0.7396, 0.533, 0.0039], ["N", 0.5223, 0.6618, 0.9124], ["Si", 0.7099, 0.2655, 0.8565], ["Si", 0.0719, 0.2372, 0.6869], ["O", 0.3442, 0.4847, 0.6816], ["N", 0.6815, 0.586, 0.4332], ["Si", 0.1814, 0.5346, 0.7828], ["Si", 0.1535, 0.5095, 0.5012], ["Si", 0.4117, 0.1476, 0.4948], ["Si", 0.1383, 0.7527, 0.8838], ["Si", 0.731, 0.0353, 0.641], ["Si", 0.5571, 0.6105, 0.8211], ["Si", 0.5637, 0.3592, 0.4835], ["N", 0.7296, 0.9009, 0.8504], ["Si", 0.0211, 0.734, 0.7464], ["Si", 0.0637, 0.0021, 0.8811], ["O", 0.5546, 0.229, 0.7197], ["O", 0.9055, 0.9806, 0.5158], ["N", 0.1434, 0.5643, 0.4543], ["O", 0.4762, 0.7274, 0.6188], ["Si", 0.008, 0.7932, 0.6602], ["N", 0.9962, 0.2808, 0.8685], ["Si", 0.8091, 0.5506, 0.6133], ["Si", 0.4748, 0.5299, 0.6892], ["O", 0.6933, 0.6142, 0.7114], ["O", 0.0835, 0.128, 0.5246], ["Si", 0.6354, 0.5228, 0.5508], ["O", 0.1422, 0.1595, 0.7216], ["Si", 0.4919, 0.7808, 0.6638], ["N", 0.7146, 0.3143, 0.6635], ["Si", 0.9935, 0.0488, 0.6325], ["Si", 0.6671, 0.5073, 0.7428], ["N", 0.5263, 0.4594, 0.732], ["N", 0.0908, 0.1586, 0.6426], ["N", 0.1008, 0.3718, 0.5075], ["O", 0.4627, 0.6711, 0.6934], ["N", 0.5638, 0.2134, 0.8639], ["O", 0.5121, 0.2302, 0.4732], ["Si", 0.6727, 0.1981, 0.6963], ["N", 0.5064, 0.6089, 0.5498], ["O", 0.1983, 0.0822, 0.9561], ["O", 0.1954, 0.4784, 0.7399], ["N", 0.6592, 0.5696, 0.7883], ["O", 0.5319, 0.2895, 0.6056], ["O", 0.6712, 0.6089, 0.8572], ["N", 0.6158, 0.0831, 0.6678], ["N", 0.2836, 0.5518, 0.9278], ["N", 0.1734, 0.5277, 0.6032], ["Si", 0.5757, 0.5389, 0.8892], ["Si", 0.0171, 0.5886, 0.8224], ["O", 0.9917, 0.0199, 0.5854], ["Si", 0.3315, 0.7232, 0.8251], ["N", 0.3376, 0.1393, 0.6702], ["Si", 0.4777, 0.319, 0.7453], ["Si", 0.499, 0.1636, 0.8192], ["Si", 0.4463, 0.7381, 0.5721], ["Si", 0.8254, 0.6462, 0.6963], ["O", 0.122, 0.5809, 0.9876], ["O", 0.8958, 0.4917, 0.4588], ["N", 0.5074, 0.8651, 0.5554], ["O", 0.4371, 0.3755, 0.905], ["Si", 0.74, 0.7925, 0.6384], ["N", 0.1013, 0.7274, 0.9329], ["Si", 0.2447, 0.5888, 0.5659], ["N", 0.7739, 0.2493, 0.9039], ["Si", 0.1549, 0.2411, 0.5089], ["N", 0.271, 0.8399, 0.7998], ["O", 0.5493, 0.4847, 0.6508], ["Si", 0.2461, 0.1595, 0.9197], ["N", 0.0864, 0.4578, 0.8149], ["Si", 0.7166, 0.3366, 0.9385], ["O", 0.4905, 0.5132, 0.8502], ["O", 0.7995, 0.8059, 0.4732], ["Si", 0.8896, 0.1743, 0.8825], ["N", 0.0852, 0.8722, 0.8578], ["Si", 0.7038, 0.7335, 0.5031], ["O", 0.5481, 0.4071, 0.5319], ["Si", 0.1932, 0.7741, 0.5285], ["N", 0.3357, 0.2929, 0.7336], ["Si", 0.2621, 0.3981, 0.7065], ["Si", 0.8504, 0.95, 0.4726], ["N", 0.9341, 0.0375, 0.8983], ["N", 0.422, 0.9077, 0.6702], ["O", 0.7403, 0.6763, 0.6107], ["N", 0.7072, 0.3602, 0.4727], ["O", 0.6498, 0.9948, 0.5274], ["N", 0.7968, 0.1461, 0.8404], ["O", 0.0002, 0.2547, 0.9454], ["Si", 0.4352, 0.1942, 0.589], ["N", 0.7857, 0.4139, 0.7363], ["O", 0.1763, 0.2559, 0.8173], ["O", 0.7568, 0.044, 0.4551], ["O", 0.437, 0.1684, 0.5417], ["O", 0.5822, 0.7976, 0.4848], ["Si", 0.4556, 0.0456, 0.6581], ["N", 0.2741, 0.1957, 0.4828], ["N", 0.8583, 0.7721, 0.669], ["N", 0.2933, 0.7368, 0.8767], ["Si", 0.3703, 0.6831, 0.9194], ["O", 0.5838, 0.2584, 0.9483], ["O", 0.4637, 0.0693, 0.6095], ["Si", 0.8664, 0.2854, 0.7464], ["N", 0.3667, 0.093, 0.822], ["Si", 0.0639, 0.3343, 0.9118], ["Si", 0.7549, 0.5233, 0.825], ["Si", 0.8299, 0.3927, 0.6856], ["Si", 0.2901, 0.1493, 0.7194], ["N", 0.8497, 0.526, 0.6627], ["N", 0.1815, 0.0928, 0.8793], ["N", 0.7192, 0.582, 0.5117], ["Si", 0.437, 0.5171, 0.515], ["N", 0.6595, 0.8995, 0.9374], ["N", 0.361, 0.3763, 0.98], ["N", 0.2133, 0.3079, 0.9166], ["N", 0.7016, 0.4598, 0.5923], ["Si", 0.0451, 0.3158, 0.8205], ["O", 0.3916, 0.1516, 0.9183], ["Si", 0.3083, 0.9872, 0.7863], ["N", 0.7977, 0.3736, 0.9774], ["Si", 0.3218, 0.4052, 0.9325], ["Si", 0.0264, 0.0032, 0.5403], ["O", 0.6555, 0.4552, 0.9174], ["N", 0.7438, 0.3859, 0.8342], ["Si", 0.6404, 0.7376, 0.9387], ["O", 0.296, 0.5935, 0.8052], ["Si", 0.2342, 0.2158, 0.6414], ["N", 0.7159, 0.9181, 0.6097], ["Si", 0.2212, 0.1286, 0.831], ["O", 0.0384, 0.7216, 0.6194], ["O", 0.9501, 0.2734, 0.7857], ["O", 0.0742, 0.7508, 0.7016], ["N", 0.4732, 0.4716, 0.4683], ["O", 0.0523, 0.476, 0.921], ["O", 0.7649, 0.7328, 0.9109], ["N", 0.2994, 0.7316, 0.5634], ["O", 0.9598, 0.9274, 0.4433], ["O", 0.5981, 0.0631, 0.8056], ["O", 0.1168, 0.8929, 0.5367], ["Si", 0.6213, 0.3805, 0.6284], ["O", 0.7322, 0.7901, 0.5459], ["O", 0.5026, 0.2802, 0.7915], ["Si", 0.4954, 0.2438, 0.9073], ["O", 0.2553, 0.7878, 0.486], ["N", 0.6364, 0.6771, 0.9838], ["N", 0.3564, 0.0372, 0.7433], ["O", 0.8968, 0.6666, 0.7375], ["O", 0.0409, 0.928, 0.6537], ["N", 0.1612, 0.0295, 0.8], ["O", 0.9248, 0.5475, 0.5855], ["O", 0.8775, 0.5923, 0.8241], ["O", 0.6339, 0.798, 0.6695], ["O", 0.0718, 0.6446, 0.8621], ["O", 0.0214, 0.8569, 0.773], ["N", 0.9464, 0.3047, 0.7025], ["N", 0.1108, 0.6374, 0.5379], ["Si", 0.123, 0.888, 0.8063], ["Si", 0.5349, 0.9186, 0.5081], ["Si", 0.7579, 0.5031, 0.4675], ["N", 0.8596, 0.0847, 0.6499], ["Si", 0.0543, 0.6062, 0.5906], ["Si", 0.7122, 0.0311, 0.8317], ["O", 0.3755, 0.7624, 0.9607], ["N", 0.1818, 0.3307, 0.6714], ["O", 0.4757, 0.7252, 0.8182], ["N", 0.2947, 0.5102, 0.5251], ["Si", 0.1369, 0.5798, 0.9385], ["N", 0.4538, 0.0069, 0.4773], ["Si", 0.7492, 0.8722, 0.8969], ["N", 0.0851, 0.6499, 0.7815], ["O", 0.3003, 0.2382, 0.5988], ["O", 0.7721, 0.1801, 0.7329], ["Si", 0.6558, 0.8991, 0.5643]]}, "definitions": "The barrier for holes is the channel's valence edge less the insulator's, and that for electrons is the insulator's conduction edge less the channel's. By our own rule, the glass's valence edge passes over one filled level for every 20 anions, which in oxides usually puts it 0.2 to 0.7 eV under the highest, and with nitrogen can put it further. Its conduction edge passes over up to as many empty levels that are spread over fewer than ten atoms.", "run_times": ["r²SCAN and HSE06 on the channel's crystal in our DFT code (8 atoms): 85 s on 16 vCPUs (Intel Xeon).", "melt, quench and vibrations of the glass with PET-MAD, 6 runs (125 atoms): 1,807 to 3,124 s each on 4 vCPUs (AMD EPYC).", "r²SCAN relaxation of the glass in our DFT code, 5 runs (125 atoms): 89 to 434 s each on 16 vCPUs (AMD EPYC).", "levels of the glass in our DFT code, once with HSE06 and twice with dielectric-dependent PBE0, 5 runs (125 atoms): 281 to 481 s each on 16 vCPUs (AMD EPYC, Intel Xeon).", "r²SCAN relaxation of the glass in our DFT code, with no result: 279 s on 16 vCPUs (AMD EPYC).", "melt and quench of the insulator on the channel with PET-MAD, 10 runs (259 atoms): 778 to 1,997 s each on 16 vCPUs (AMD EPYC, Intel Xeon).", "r²SCAN relaxation of the stack in our DFT code, 10 runs (259 atoms): 233 to 857 s each on 16 vCPUs (AMD EPYC, Intel Xeon)."]}